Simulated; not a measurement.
{"formula": "Dy2CuGe4O12", "space_group": "P-1", "property": "band gap", "method": {"name": "HSE06, without phonons or spin–orbit coupling", "program": "our DFT code", "known_error": "In our tests on nine magnetic oxides of copper, HSE06's gap was always wider than the measured one, by 1.4 eV on average."}, "notes": ["The least direct gap is taken within one spin.", "HSE06's band edges were sought on its k-mesh, at points where the ground state's bands lie at or near their edges, and where its own levels pointed to a narrower gap. So a place that symmetry doesn't fix is usually taken from those bands, and is only rough.", "Real 4f levels can lie within the gap, and absorb light below it.", "Excitations within a partly filled d shell can absorb light far below this gap.", "Coordinates of k are in the reciprocal axes of the conventional cell.", "The remaining notes are on the crystal's structure and ground state.", "Dy is calculated as trivalent, with its 4f electrons held in the core, so their moment and levels are left out. Its PAW file is pslibrary's, regenerated with an added f projector that was set by agreement with VASP.", "r²SCAN can choose the wrong magnetic order, or give one to a crystal that really has none."], "caution": "The crystal's structure or ground state is in some doubt; see the notes after the results.", "structure": {"cell": {"a": 4.921, "b": 7.199, "c": 7.908, "alpha": 66.46, "beta": 87.18, "gamma": 77.35}, "sites": [["Dy", "2i", 0.0476, 0.7686, 0.4532], ["Cu", "1a", 0, 0, 0], ["Ge", "2i", 0.4203, 0.3826, 0.7951], ["Ge", "2i", 0.461, 0.1665, 0.2229], ["O", "2i", 0.218, 0.4222, 0.6062], ["O", "2i", 0.228, 0.0651, 0.3885], ["O", "2i", 0.2476, 0.0076, 0.7977], ["O", "2i", 0.2525, 0.7736, 0.1918], ["O", "2i", 0.2664, 0.3046, 0.0103], ["O", "2i", 0.4134, 0.6556, 0.7137]], "relaxed_in": "r²SCAN", "starting_structure": "a measured one from the Crystallography Open Database"}, "values": {"band_gap_eV": 4.29, "gap_type": "between opposite spins", "valence_top_at": "near k = (0.44, 0.75, 0.37)", "conduction_bottom_at": "zone-boundary point k = (0, 0.5, 0.5)", "least_direct_gap_eV": 4.6, "least_direct_gap_at": "near k = (−0.11, 0.15, 0.46)", "sizes_of_the_largest_moments_within_atomic_spheres_μB": {"Cu": 0.77}}, "ground_state": {"method": "r²SCAN", "program": "our DFT code", "energy_above_hull_meV_per_atom": 24, "band_gap_eV": 1.93, "magnetic_order_without_4f_moments": "ferromagnetic", "kind_of_order_is_decided_in_this_method": false}, "notes_on_the_results": {"notes": ["The valence top is in the majority spin, and the conduction bottom in the other.", "The remaining notes are on the crystal's structure and ground state.", "The magnetic order is undecided, since the lowest states are too close to rank with confidence.", "The gap depends on the order: in r²SCAN and on the same k-points, another state, with opposed spins and no net moment, has a gap that is 0.08 eV wider."]}, "run_times": {"this_property": ["Our DFT code, HSE06 single point with band energies (19 atoms, 40 k-points, bands at 6 k-points, spin-polarised): 12 min on 16 vCPUs (AMD EPYC)."]}}